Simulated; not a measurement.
{"film": "amorphous In–Ga–Zn oxide (In:Ga:Zn = 1:4:1)", "defect": "two H in an oxygen vacancy", "method": "Plane-wave PAW DFT in VASP 6.6.1, with the potentials In_d, Ga_d_GW, Zn, O and H, at 450 eV, in a periodic amorphous cell of about 72 metal atoms, made self-consistent at the one k-point (¼, ¼, ¼). Each run begins with a rough one in PBEsol, which in a charged cell gives a BRMIX warning, as it starts from neutral atoms. Every run is a single point at a structure that r²SCAN relaxed in our DFT code, in a cell that a learned potential had quenched. A defect's structure is a minimum from a search about one site. It needn't be the lowest there, nor its charge the stable one. The cell has one defect for about 100 O, and a uniform background cancels any charge. Its O are matched to the perfect film's by the least movement, which also names any vacant site, and a distance from the defect is from the nearest of that site and its H. r²SCAN and LAK are meta-GGAs, and HSE06 is a screened hybrid. A shift is a core electron's binding energy, as XPS sees it, less its element's mean in the perfect cell. An initial-state shift has no hole, and is that of the depth of r²SCAN's 1s level, for the metals too. A shift with the hole comes from the cost in total energy of taking an electron from one atom's O 1s, In 3d, Ga 2p or Zn 2p shell and out of the cell, while the valence electrons relax, without spin, and the atoms and the other core electrons are held. That cost less the 1s level's depth is set against its mean over eight O, or two atoms of that metal, drawn at random from the perfect cell, and the difference is added to the initial-state shift. A defect's cell is aligned with the perfect one on the levels of the half of the atoms that lie furthest from the defect. The atoms described are any hydroxyl's O, the nearest metal to any H on metal and, where electrons are trapped, the nearby metal or pair of metals whose spheres gain most s electrons in r²SCAN. Beside an H, those must also match the metals that hold the electrons in our DFT code. If that leaves no O or no metal, the most changed one is added, which is that within 4 Å whose 1s level the defect moves most, up or down. In, Ga and Zn count as bonded to O within 2.65, 2.35 and 2.5 Å, and to H within 2.45, 2.2 and 2.25, and H to O within 1.3.", "film's_making": "The film is modelled by 8 cubic, periodic and stoichiometric cells of 174 atoms, with no surface and no hydrogen of their own. A learned potential cooled each from a melt, at 10 K/ps from 1,900 to 700 K, at no pressure. r²SCAN relaxed the cells to zero pressure, though a cube keeps a shear stress of about 1 GPa, and aged them: it put a vacancy (neutral, and +2) or a proton at each O, or a hydride beside each metal atom, relaxed, undid that and relaxed again, and kept any form that was over 0.04 eV lower with no O–O or metal–metal bond. A wider search can still find lower ones. A sputtered or ALD film isn't made so, and its structure may differ.", "known_errors": "An initial-state shift can have the wrong sign beside a defect: in our first 450 or so defects, r²SCAN's hole added 0.4 to 1.0 eV at a hydroxyl, and took 0.3 to 1.0 eV from a metal with trapped electrons, 0.2 ± 0.1 from a hydride's metal and 0.1 ± 0.2 from an O beside a vacancy. Beside a charged defect that was alone, with no free carriers, the shifts would be roughly 0.2 eV higher for each positive charge and lower for each negative one, which can be 100% of them, and that isn't added. The few drawn atoms leave the zero of the shifts with a hole unsure by about 0.04 eV, or 8% of a shift of 0.5 eV. In five defects' cells, a cutoff of 600 eV or four k-points moved r²SCAN's shifts by at most 0.01 eV, or 2% of their mean size. Between gases, such shifts were within about 5% of those of PySCF with all electrons, though each metal had only two or three gases. No larger cell was tried, and no second code has repeated a film.", "lab_check": "Against hydroxyls' measured O 1s shifts in eight crystalline hydroxides and oxyhydroxides, r²SCAN's were 14% (0.16 eV) off on average, mostly too small, which passes our bar of 25%. LAK's and HSE06's were 12% off. In amorphous InGaZnO₄, ZnGa₂O₄ and ZnAl₂O₄, seven separations of O 1s from a metal's line, less the same in that metal's own oxide, were 92% (0.23 eV) off in r²SCAN, which misses that bar, though the sources themselves scatter by 0.1 to 0.3 eV. The shifts of metal–metal bonds in GaSe and InSe had the right sign and were 33% too small, but are too few for a test. No shift at a vacancy or a hydride was checked.", "series": "XPS shifts: pairs of H in oxygen vacancies in amorphous In–Ga–Zn oxide (In:Ga:Zn = 1:4:1)", "cell": {"name": "cell 1, site 158", "atoms_with_no_defect": "In12 Ga48 Zn12 O102", "side_Å": 12.91, "film's_density_g/cm³": 5.53}, "charge": "0", "hydrogen_is": "two H on metals", "metals_about_the_vacant_site_in_the_perfect_film": "InGa2", "atoms_within_4_Å_of_the_defect_or_described_below,_by_their_numbers_in_this_cell,_xyz_in_Å": "the vacant site: -1.08 0.84 -0.09; H 173: 0.00 0.00 0.00; H 174: -1.48 1.14 -0.97; Ga 55: -2.88 0.54 -1.11; Ga 25: 1.24 0.79 -0.57; In 1: -1.71 0.65 2.28; Ga 51: 1.39 -0.76 1.89; O 115: -3.12 -0.16 0.98; O 146: 2.31 0.54 0.98; O 141: 0.80 1.18 -2.42; O 113: -3.44 1.19 -2.87; O 172: -0.33 -1.93 -1.91; O 82: -1.61 3.64 0.21; O 83: -0.32 -0.86 2.62; O 162: 2.10 -0.95 -1.62; O 132: -4.14 1.84 -0.38; O 96: 1.48 -2.28 0.87; O 145: -0.13 2.00 2.37; Ga 45: -0.02 3.32 1.07; O 85: 1.23 2.68 -0.16; O 110: -3.23 -1.28 -1.47; Ga 16: 0.46 -0.60 -2.94; Ga 13: 1.22 -2.69 -1.10; O 159: -1.29 -0.42 -3.72; Ga 53: -3.34 3.20 0.63; Ga 19: -2.24 1.08 -4.23; O 134: -3.19 2.25 2.27; Ga 49: -2.14 -1.93 -2.87; Ga 26: 0.61 2.41 -3.77; Zn 68: 2.63 2.12 1.93; Ga 36: -4.82 0.79 1.24", "atoms": [{"line": "O 1s of atom 162", "is": "the most changed O within 4 Å", "neighbours_(and_how_many_O_each_metal_has)": "Ga at 1.86 Å (4 O), Ga at 2.02 Å (6 O), Ga at 2.13 Å (5 O), Ga at 2.20 Å (4 O)", "from_the_defect_Å": 2.82, "in_the_perfect_film": "Ga at 1.81 Å (4 O), Ga at 1.94 Å (6 O), Ga at 1.98 Å (5 O)", "moved_from_there_Å": 0.22, "initial-state_shift_in_r²SCAN_eV": 0.05, "of_which_the_change_from_the_perfect_film_eV": 0.58, "shift_with_the_hole_eV": {"r²SCAN": -0.1, "LAK": -0.12, "HSE06": -0.12}}, {"line": "Ga 2p of atom 25", "is": "the nearest metal to an H on metal", "neighbours": "O at 1.89, 1.94, 1.94 and 2.20 Å; H at 1.57 Å; nearest metal Ga at 2.86 Å", "from_the_defect_Å": 1.57, "in_the_perfect_film": "O at 1.83, 1.84, 1.85 and 1.87 Å; nearest metal Ga at 3.00 Å", "moved_from_there_Å": 0.71, "initial-state_shift_in_r²SCAN_eV": 0.04, "of_which_the_change_from_the_perfect_film_eV": -0.16, "shift_with_the_hole_eV": {"r²SCAN": -0.1, "LAK": -0.1, "HSE06": -0.11}}, {"line": "Ga 2p of atom 55", "is": "the nearest metal to an H on metal", "neighbours": "O at 1.88, 1.95, 1.96 and 2.21 Å; H at 1.53 Å; nearest metal Ga at 3.05 Å", "from_the_defect_Å": 1.53, "in_the_perfect_film": "O at 1.87, 1.87, 1.95, 1.95 and 2.15 Å; nearest metal Ga at 3.06 Å", "moved_from_there_Å": 0.24, "initial-state_shift_in_r²SCAN_eV": -0.44, "of_which_the_change_from_the_perfect_film_eV": -0.41, "shift_with_the_hole_eV": {"r²SCAN": -0.53, "LAK": -0.52, "HSE06": -0.57}}], "other_atoms_within_4_Å": {"columns": "the atom (and its neighbours), its distance from the defect in Å, its initial-state shift in r²SCAN, and the change in that from the perfect film, in eV", "rows": ["In 1 (5 O, was 6 O) 2.46 -0.02 0.26", "Ga 51 (4 O) 2.46 -0.20 0.11", "O 115 (In2Ga2) 2.51 -0.08 0.17", "O 146 (Ga2Zn) 2.56 -0.35 -0.37", "O 141 (Ga3) 2.70 0.11 -0.43", "O 113 (InGa2) 2.73 -0.08 -0.28", "O 172 (Ga3) 2.74 -0.66 0.11", "O 82 (Ga2Zn) 2.77 0.20 -0.03", "O 83 (InGa2) 2.78 0.06 0.07", "O 132 (InGa3) 2.82 -0.01 -0.15", "O 96 (InGa2) 2.86 -0.29 -0.06", "O 145 (InGa2) 2.88 -0.30 0.15", "Ga 45 (4 O) 2.93 -0.06 -0.05", "O 85 (Ga3, was Ga3Zn) 2.95 0.24 -0.16", "O 110 (InGa2) 3.02 -0.41 -0.13", "Ga 16 (5 O) 3.04 -0.34 0.08", "Ga 13 (6 O) 3.15 0.06 0.28", "O 159 (Ga3) 3.16 -0.30 0.05", "Ga 53 (4 O) 3.21 -0.09 0.01", "Ga 19 (4 O) 3.35 0.32 0.00", "O 134 (InGa2) 3.47 0.14 0.00", "Ga 49 (5 O) 3.67 -0.34 0.04", "Ga 26 (4 O) 3.71 0.14 -0.10", "Zn 68 (3 O, was 4 O) 3.89 0.11 -0.27", "Ga 36 (5 O) 3.97 -0.16 -0.01"]}, "initial-state_shifts_in_r²SCAN_of_the_cell's_101_O": {"mean_change_from_the_perfect_film_of_the_15_within_4_Å_eV": -0.03, "greatest_eV": {"here": 1.23, "at_the_same_sites_in_the_perfect_film": 1.32}, "number_over_+0.8_eV": {"here": 2, "at_the_same_sites_in_the_perfect_film": 2}}, "mean_seconds_for_one_hole_on_16_vCPUs,_with_the_last_two_starting_from_r²SCAN's_orbitals": {"the start in PBEsol": 215, "r²SCAN": 313, "LAK": 298, "HSE06": 1950}, "run_times": ["r²SCAN ground state, with core levels and field gradients, in VASP, 2 runs (174 to 175 atoms): 453 to 799 s each on 16 vCPUs (AMD EPYC).", "single points with a core hole in r²SCAN, then LAK, then HSE06, in VASP, 3 runs (175 atoms): 2,619 to 3,030 s each on 16 vCPUs (AMD EPYC, Intel Xeon).", "LAK ground state, with core levels and field gradients, in VASP (175 atoms): 1,189 s on 16 vCPUs (AMD EPYC).", "HSE06 ground state, with core levels and field gradients, in VASP (175 atoms): 3,347 s on 16 vCPUs (AMD EPYC)."]}